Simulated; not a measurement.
{"formula": "BaNbF6", "space_group": "P-1", "property": "electric field gradients and quadrupole couplings", "method": {"name": "r²SCAN", "program": "dft", "known_error": "In our tests on 74 crystals, none a known magnet or with a U, 83 quadrupole couplings lay typically 10% from the measured ones, but small ones can be far off, and in four salts with nearly degenerate d orbitals Fe's Mössbauer splittings were mostly 1.6 to 3 times too large."}, "notes": ["The gradients are for atoms at rest. Vzz is the tensor's principal value of largest size. A coupling is the size of eQVzz/h, for the isotope's tabulated quadrupole moment Q (Stone, IAEA, INDC(NDS)-0833, 2021). A site's number counts its element's sites in the structure's order.", "The gradients are those of the magnetic state, whose order, uneven filling of the orbitals or slight distortion can give a site a gradient or an asymmetry that the structure's symmetry forbids. Where it makes a site's atoms differ, the largest is given. An NQR line leaves out the hyperfine field of that order, which would split it.", "The remaining notes are on the crystal's structure and ground state.", "r²SCAN can choose the wrong magnetic order, or give one to a crystal that really has none."], "caution": "Some of these results are doubtful; see the notes after them.", "values": {"sites": {"Ba": {"Vzz_1e21_V_per_m2": 7.6, "asymmetry": 0.58, "isotope": "137Ba", "quadrupole_coupling_size_MHz": 43.4, "highest_NQR_line_MHz": 22.9}, "Nb": {"Vzz_1e21_V_per_m2": 10.1, "asymmetry": 0.55, "Vzz_axis": "towards a neighbouring F", "isotope": "93Nb", "quadrupole_coupling_size_MHz": 78.3, "highest_NQR_line_MHz": 12.7}, "F1": {"Vzz_1e21_V_per_m2": 2.93, "asymmetry": 0.78}, "F2": {"Vzz_1e21_V_per_m2": 5.37, "asymmetry": 0.83}, "F3": {"Vzz_1e21_V_per_m2": -6.17, "asymmetry": 0.79}}}, "structure": {"cell": {"a": 4.82, "b": 4.842, "c": 5.17, "alpha": 83.63, "beta": 97.1, "gamma": 82.55}, "sites": [["Ba", "1a", 0, 0, 0], ["Nb", "1h", 0.5, 0.5, 0.5], ["F", "2i", 0.1668, 0.728, 0.5734], ["F", "2i", 0.26, 0.4397, 0.1693], ["F", "2i", 0.435, 0.1632, 0.739]], "relaxed_in": "r²SCAN", "starting_structure": "a calculated one from the Alexandria database"}, "ground_state": {"method": "r²SCAN", "program": "dft", "energy_above_hull_meV_per_atom": 33, "magnetic_order": "antiferromagnetic", "kind_of_order_is_decided_in_this_method": false}, "notes_on_the_results": {"notes": ["By Löwdin's projections, Nb's d orbitals hold 2.90 electrons, and dxy + dx²−y² − (dxz + dyz)/2 − dz² is +0.66, with z along the axis of Vzz. These counts move charge from anions to cations, so they compare only between sites with like neighbours, and to about 0.03 electron. A positive imbalance makes Vzz more positive, but uneven p orbitals, which aren't counted, often outweigh it.", "Where the asymmetry is near 1, Vzz's sign and axis say little.", "The remaining notes are on the crystal's structure and ground state.", "The crystal's relaxation moved far from the starting structure.", "The magnetic order is undecided, since the lowest states are too close to rank with confidence.", "The gap depends on the order: in r²SCAN and on the same k-points, another state, with a net moment of 1.0 μB per formula unit, has a gap that is 0.08 eV narrower.", "Without a U, the gap in r²SCAN of a compound with moments on an open d shell can be several times too narrow."]}, "run_times": {"this_property": ["r²SCAN single point with electric field gradients (16 atoms, 180 k-points, spin-polarised): 34 s on 16 vCPUs (AMD EPYC).", "r²SCAN single point (16 atoms, 180 k-points, spin-polarised): 29 s on 16 vCPUs (AMD EPYC).", "Together these used 17 vCPU-minutes."]}}